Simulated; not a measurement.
{"formula": "Ba3BiSb", "space_group": "P2_1/c", "property": "band gap", "method": {"name": "HSE06, without phonons or spin–orbit coupling, but for the values that name the coupling", "program": "dft", "known_error": "In our tests on 27 semiconductors to which it gave under 1 eV, HSE06 missed the measured gap by 0.2 eV on average."}, "notes": ["The change that spin–orbit coupling makes to the gap is from HSE06 made self-consistent with it.", "In our tests on 16 gaps under 4 eV, HSE06 with the coupling was 0.2 eV narrower than measured on average, and it can be 1 eV narrower in an ionic crystal.", "Coordinates of k are in the reciprocal axes of the conventional cell."], "structure": {"cell": {"a": 10.126, "b": 9.435, "c": 9.603, "beta": 100.3}, "sites": [["Ba", "4e", 0.0599, 0.011, 0.2216], ["Ba", "4e", 0.2756, 0.111, 0.5883], ["Ba", "4e", 0.3785, 0.7049, 0.4787], ["Bi", "4e", 0.4115, 0.0659, 0.2639], ["Sb", "4e", 0.065, 0.7135, 0.0196]], "relaxed_in": "r²SCAN+rVV10", "starting_structure": "a calculated one from the Alexandria database"}, "values": {"band_gap_eV": 0.83, "gap_type": "indirect", "valence_top_at": "zone-boundary point k = (0.5, 0, 0)", "conduction_bottom_at": "Γ", "least_direct_gap_eV": 0.87, "least_direct_gap_at": "Γ", "band_gap_with_spin_orbit_eV": 0.68, "least_direct_gap_with_spin_orbit_eV": 0.74}, "ground_state": {"method": "r²SCAN+rVV10", "program": "dft", "energy_above_hull_meV_per_atom": 36, "band_gap_eV": 0.65, "band_gap_with_spin_orbit_eV": 0.54, "magnetic_order": "none"}, "notes_on_the_results": {"notes": ["The coupling changes the ground state's gap by at most a third, and on average narrows its direct gaps by under a third of the least one, so the bands are taken not to be inverted by it."]}, "run_times": {"this_property": ["HSE06 single point with band energies, 2 runs (20 atoms, bands at 9 k-points): 32 s (6 k-points) and 41 s (12 k-points) on 32 vCPUs (AMD EPYC).", "HSE06+SOC single point with band energies (20 atoms, 12 k-points, bands at 1 k-point): 2.1 min on 32 vCPUs (AMD EPYC).", "Together these used 1.8 vCPU-hours."]}}